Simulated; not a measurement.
{"series": "Protons in whole cells of amorphous In–Zn oxides", "what_changes": "Zn's share of the cations, and the rate of cooling where the members' names differ in it", "about": "These values are gathered from the members' own records, and the series may have further members that aren't given here. A pair of members is compared in the methods that have both. The methods disagree on it if two put it in opposite orders, each by more than any stated margin, and it's otherwise too close to tell if one is within that margin. Signs are counted likewise. A percentage is null where the mean size is within the margin. Agreement between methods doesn't show that they're right.", "quantities": [{"quantity": "the mean over cells of the level (+1/−1) between a cell's lowest forms, with H⁻ alone at −1, from the conduction edge, in eV", "methods_and_checks": ["Plane-wave PAW DFT, in periodic amorphous cells of about 72 metal atoms that a learned potential quenched and r²SCAN relaxed. r²SCAN found the structures, and the hybrids are single points there. DD-PBE0 has 1/ε∞ of exact exchange, and HISS is a double range-separated hybrid. \"HSE06, relaxed\" is no single point, but has each structure converged again in HSE06. The hybrids ran only at each cell's weightiest sites and saddles, of which there are mostly 10 to 25. The film wasn't annealed about the proton. At −1, H may be H⁻ on metal, or a hydroxyl beside two electrons that metals trap, which in In–Ga–Zn oxides is usually the lower. The methods share their cells, so they can agree on a difference that is only the cells' scatter, and the margin is only about one standard error of a difference. A formation energy has the Fermi level at the same method's conduction edge, with the atoms at rest, counts O from ½O₂ and H from ½H₂, and has Kumagai and Oba's correction for a charge's images, as the mean over the cell's converged structures at that charge. The level is the Fermi level at which the lowest forms that were found at the two charges tie, wherever they lie in the cell. It's counted from that edge, so one in the gap is negative. We found no measured thermodynamic level or formation energy of this defect in an amorphous film, so those and their trends with composition are unchecked. r²SCAN and HSE06 make H a shallow donor in crystalline ZnO, In₂O₃ and β-Ga₂O₃, as H or muonium is observed to be, while DD-PBE0 and HISS put its (+1/−1) level 0.3 eV under β-Ga₂O₃'s conduction edge. In dense amorphous InGaZnO₄ each method makes the lowest H⁺ stabler than the lowest H⁻ up to the conduction edge, in all eight cells, and in HSE06 no neutral atom was stable at any of 58 sites, as measured carriers and muons imply. A hydroxyl beside two trapped electrons, which was searched after that check, is stabler than the cell's lowest H⁺ at the edge in one of them in DD-PBE0 and HISS, and in none in r²SCAN or HSE06. With no bar set, H⁻'s filled level there (at the 50 or so sites where it stood out from the valence band) was on average 27% shallower in HSE06 than a measured state that grows with H but may be OH's, and 3 to 6% deeper in HISS and DD-PBE0. Five of hydrogen's harmonic wavenumbers in crystalline ZnO and In₂O₃ were 5.3% from measured ones in r²SCAN (root mean square, with the stretches' anharmonicity taken out), which just misses our bar of 5%. HSE06's gap of amorphous InGaZnO₄ is 21% under measured ones, and DD-PBE0's and HISS's are 8 to 9% over."], "members": [{"member": "In:Ga:Zn = 1:0:0, cooled at 30 K/ps", "note": "7 cells have it, and the standard error is about 0.04.", "r²SCAN": 1.52, "HSE06": 1.38, "DD-PBE0": 1.1, "HISS": 0.99, "HSE06, relaxed": 1.34}, {"member": "In:Ga:Zn = 5:0:1, cooled at 30 K/ps", "note": "7 cells have it, and the standard error is about 0.03.", "r²SCAN": 1.42, "HSE06": 1.31, "DD-PBE0": 1.03, "HISS": 0.95, "HSE06, relaxed": 1.26}, {"member": "In:Ga:Zn = 2:0:1, cooled at 30 K/ps", "note": "7 cells have it, and the standard error is about 0.04.", "r²SCAN": 1.36, "HSE06": 1.25, "DD-PBE0": 0.96, "HISS": 0.9, "HSE06, relaxed": 1.21}, {"member": "In:Ga:Zn = 1:0:1, cooled at 10 K/ps", "note": "7 cells have it, and the standard error is about 0.05.", "r²SCAN": 1.24, "HSE06": 1.13, "DD-PBE0": 0.83, "HISS": 0.79, "HSE06, relaxed": 1.08}, {"member": "In:Ga:Zn = 1:0:2, cooled at 10 K/ps", "note": "7 cells have it, and the standard error is about 0.04.", "r²SCAN": 1.24, "HSE06": 1.09, "DD-PBE0": 0.79, "HISS": 0.74, "HSE06, relaxed": 1.06}, {"member": "In:Ga:Zn = 1:0:3, cooled at 30 K/ps", "note": "7 cells have it, and the standard error is about 0.04.", "r²SCAN": 1.34, "HSE06": 1.19, "DD-PBE0": 0.88, "HISS": 0.84, "HSE06, relaxed": 1.16}, {"member": "In:Ga:Zn = 1:0:5, cooled at 30 K/ps", "note": "6 cells have it, and the standard error is about 0.08.", "r²SCAN": 1.09, "HSE06": 0.92, "DD-PBE0": 0.6, "HISS": 0.55, "HSE06, relaxed": 0.89}], "agreement": {"margin": 0.11, "all methods": {"on_each_member's_sign": {"agree": 7, "disagree": 0}, "on_each_pair's_order": {"agree": 12, "disagree": 0, "too_close_to_tell": 9}}, "HSE06 against r²SCAN": {"on_each_member's_sign": {"agree": 7, "disagree": 0}, "on_each_pair's_order": {"agree": 14, "disagree": 0, "too_close_to_tell": 7}, "mean_difference": -0.134, "mean_absolute_difference_as_percent_of_the_mean_size": 10.2, "mean_absolute_difference_in_changes_between_members_as_percent_of_their_mean_size": 16.9}, "DD-PBE0 against r²SCAN": {"on_each_member's_sign": {"agree": 7, "disagree": 0}, "on_each_pair's_order": {"agree": 14, "disagree": 0, "too_close_to_tell": 7}, "mean_difference": -0.431, "mean_absolute_difference_as_percent_of_the_mean_size": 32.8, "mean_absolute_difference_in_changes_between_members_as_percent_of_their_mean_size": 26.0}, "HISS against r²SCAN": {"on_each_member's_sign": {"agree": 7, "disagree": 0}, "on_each_pair's_order": {"agree": 12, "disagree": 0, "too_close_to_tell": 9}, "mean_difference": -0.493, "mean_absolute_difference_as_percent_of_the_mean_size": 37.5, "mean_absolute_difference_in_changes_between_members_as_percent_of_their_mean_size": 24.9}, "HSE06, relaxed against r²SCAN": {"on_each_member's_sign": {"agree": 7, "disagree": 0}, "on_each_pair's_order": {"agree": 14, "disagree": 0, "too_close_to_tell": 7}, "mean_difference": -0.173, "mean_absolute_difference_as_percent_of_the_mean_size": 13.1, "mean_absolute_difference_in_changes_between_members_as_percent_of_their_mean_size": 11.9}}}, {"quantity": "the mean over cells of the level (+1/−1) between a cell's lowest forms, with the lower of H⁻ and a hydroxyl beside two trapped electrons, from the conduction edge, in eV", "methods_and_checks": ["Plane-wave PAW DFT, in periodic amorphous cells of about 72 metal atoms that a learned potential quenched and r²SCAN relaxed. r²SCAN found the structures, and the hybrids are single points there. DD-PBE0 has 1/ε∞ of exact exchange, and HISS is a double range-separated hybrid. \"HSE06, relaxed\" is no single point, but has each structure converged again in HSE06. The hybrids ran only at each cell's weightiest sites and saddles, of which there are mostly 10 to 25. The film wasn't annealed about the proton. At −1, H may be H⁻ on metal, or a hydroxyl beside two electrons that metals trap, which in In–Ga–Zn oxides is usually the lower. The methods share their cells, so they can agree on a difference that is only the cells' scatter, and the margin is only about one standard error of a difference. A formation energy has the Fermi level at the same method's conduction edge, with the atoms at rest, counts O from ½O₂ and H from ½H₂, and has Kumagai and Oba's correction for a charge's images, as the mean over the cell's converged structures at that charge. The level is the Fermi level at which the lowest forms that were found at the two charges tie, wherever they lie in the cell. It's counted from that edge, so one in the gap is negative. At −1, H was also searched throughout the cell as a hydroxyl beside two electrons that metals trap, mostly by drawing two metals together as the O between them made way. That search was at (¼, ¼, ¼), and passed over any form whose undoing left the glass itself lower. Each such form has its own correction for images. It had no hops, so how fast it arises is unknown. We found no measured thermodynamic level or formation energy of this defect in an amorphous film, so those and their trends with composition are unchecked. r²SCAN and HSE06 make H a shallow donor in crystalline ZnO, In₂O₃ and β-Ga₂O₃, as H or muonium is observed to be, while DD-PBE0 and HISS put its (+1/−1) level 0.3 eV under β-Ga₂O₃'s conduction edge. In dense amorphous InGaZnO₄ each method makes the lowest H⁺ stabler than the lowest H⁻ up to the conduction edge, in all eight cells, and in HSE06 no neutral atom was stable at any of 58 sites, as measured carriers and muons imply. A hydroxyl beside two trapped electrons, which was searched after that check, is stabler than the cell's lowest H⁺ at the edge in one of them in DD-PBE0 and HISS, and in none in r²SCAN or HSE06. With no bar set, H⁻'s filled level there (at the 50 or so sites where it stood out from the valence band) was on average 27% shallower in HSE06 than a measured state that grows with H but may be OH's, and 3 to 6% deeper in HISS and DD-PBE0. Five of hydrogen's harmonic wavenumbers in crystalline ZnO and In₂O₃ were 5.3% from measured ones in r²SCAN (root mean square, with the stretches' anharmonicity taken out), which just misses our bar of 5%. HSE06's gap of amorphous InGaZnO₄ is 21% under measured ones, and DD-PBE0's and HISS's are 8 to 9% over."], "members": [{"member": "In:Ga:Zn = 1:0:0, cooled at 30 K/ps", "note": "7 cells have it, and the standard error is about 0.07. In 6 of those cells it rests on a trap that is shallow in r²SCAN, and half or more of such forms ionised in a larger cell.", "r²SCAN": 1.12, "HSE06": 0.98, "DD-PBE0": 0.7, "HISS": 0.71, "HSE06, relaxed": 0.93}, {"member": "In:Ga:Zn = 5:0:1, cooled at 30 K/ps", "note": "7 cells have it, and the standard error is about 0.09. In 7 of those cells it rests on a trap that is shallow in r²SCAN, and half or more of such forms ionised in a larger cell.", "r²SCAN": 1.02, "HSE06": 0.88, "DD-PBE0": 0.61, "HISS": 0.62, "HSE06, relaxed": 0.82}, {"member": "In:Ga:Zn = 2:0:1, cooled at 30 K/ps", "note": "7 cells have it, and the standard error is about 0.05. In 5 of those cells it rests on a trap that is shallow in r²SCAN, and half or more of such forms ionised in a larger cell.", "r²SCAN": 1.04, "HSE06": 0.86, "DD-PBE0": 0.58, "HISS": 0.56, "HSE06, relaxed": 0.82}, {"member": "In:Ga:Zn = 1:0:1, cooled at 10 K/ps", "note": "7 cells have it, and the standard error is about 0.09. In 6 of those cells it rests on a trap that is shallow in r²SCAN, and half or more of such forms ionised in a larger cell.", "r²SCAN": 0.93, "HSE06": 0.78, "DD-PBE0": 0.48, "HISS": 0.5, "HSE06, relaxed": 0.73}, {"member": "In:Ga:Zn = 1:0:2, cooled at 10 K/ps", "note": "7 cells have it, and the standard error is about 0.04. In 6 of those cells it rests on a trap that is shallow in r²SCAN, and half or more of such forms ionised in a larger cell.", "r²SCAN": 0.98, "HSE06": 0.79, "DD-PBE0": 0.49, "HISS": 0.47, "HSE06, relaxed": 0.75}, {"member": "In:Ga:Zn = 1:0:3, cooled at 30 K/ps", "note": "7 cells have it, and the standard error is about 0.08. In 6 of those cells it rests on a trap that is shallow in r²SCAN, and half or more of such forms ionised in a larger cell.", "r²SCAN": 1.14, "HSE06": 0.96, "DD-PBE0": 0.65, "HISS": 0.64, "HSE06, relaxed": 0.92}, {"member": "In:Ga:Zn = 1:0:5, cooled at 30 K/ps", "note": "6 cells have it, and the standard error is about 0.10. In 5 of those cells it rests on a trap that is shallow in r²SCAN, and half or more of such forms ionised in a larger cell.", "r²SCAN": 0.96, "HSE06": 0.78, "DD-PBE0": 0.47, "HISS": 0.48, "HSE06, relaxed": 0.76}], "agreement": {"margin": 0.14, "all methods": {"on_each_member's_sign": {"agree": 7, "disagree": 0}, "on_each_pair's_order": {"agree": 4, "disagree": 0, "too_close_to_tell": 17}}, "HSE06 against r²SCAN": {"on_each_member's_sign": {"agree": 7, "disagree": 0}, "on_each_pair's_order": {"agree": 5, "disagree": 0, "too_close_to_tell": 16}, "mean_difference": -0.166, "mean_absolute_difference_as_percent_of_the_mean_size": 16.1, "mean_absolute_difference_in_changes_between_members_as_percent_of_their_mean_size": null}, "DD-PBE0 against r²SCAN": {"on_each_member's_sign": {"agree": 7, "disagree": 0}, "on_each_pair's_order": {"agree": 5, "disagree": 0, "too_close_to_tell": 16}, "mean_difference": -0.459, "mean_absolute_difference_as_percent_of_the_mean_size": 44.6, "mean_absolute_difference_in_changes_between_members_as_percent_of_their_mean_size": null}, "HISS against r²SCAN": {"on_each_member's_sign": {"agree": 7, "disagree": 0}, "on_each_pair's_order": {"agree": 4, "disagree": 0, "too_close_to_tell": 17}, "mean_difference": -0.459, "mean_absolute_difference_as_percent_of_the_mean_size": 44.6, "mean_absolute_difference_in_changes_between_members_as_percent_of_their_mean_size": null}, "HSE06, relaxed against r²SCAN": {"on_each_member's_sign": {"agree": 7, "disagree": 0}, "on_each_pair's_order": {"agree": 5, "disagree": 0, "too_close_to_tell": 16}, "mean_difference": -0.209, "mean_absolute_difference_as_percent_of_the_mean_size": 20.3, "mean_absolute_difference_in_changes_between_members_as_percent_of_their_mean_size": null}}}, {"quantity": "the mean over cells of a cell's lowest formation energy at charge +1, with the Fermi level at the conduction edge, in eV", "methods_and_checks": ["Plane-wave PAW DFT, in periodic amorphous cells of about 72 metal atoms that a learned potential quenched and r²SCAN relaxed. r²SCAN found the structures, and the hybrids are single points there. DD-PBE0 has 1/ε∞ of exact exchange, and HISS is a double range-separated hybrid. \"HSE06, relaxed\" is no single point, but has each structure converged again in HSE06. The hybrids ran only at each cell's weightiest sites and saddles, of which there are mostly 10 to 25. The film wasn't annealed about the proton. At −1, H may be H⁻ on metal, or a hydroxyl beside two electrons that metals trap, which in In–Ga–Zn oxides is usually the lower. The methods share their cells, so they can agree on a difference that is only the cells' scatter, and the margin is only about one standard error of a difference. A formation energy has the Fermi level at the same method's conduction edge, with the atoms at rest, counts O from ½O₂ and H from ½H₂, and has Kumagai and Oba's correction for a charge's images, as the mean over the cell's converged structures at that charge. The level is the Fermi level at which the lowest forms that were found at the two charges tie, wherever they lie in the cell. It's counted from that edge, so one in the gap is negative. We found no measured thermodynamic level or formation energy of this defect in an amorphous film, so those and their trends with composition are unchecked. r²SCAN and HSE06 make H a shallow donor in crystalline ZnO, In₂O₃ and β-Ga₂O₃, as H or muonium is observed to be, while DD-PBE0 and HISS put its (+1/−1) level 0.3 eV under β-Ga₂O₃'s conduction edge. In dense amorphous InGaZnO₄ each method makes the lowest H⁺ stabler than the lowest H⁻ up to the conduction edge, in all eight cells, and in HSE06 no neutral atom was stable at any of 58 sites, as measured carriers and muons imply. A hydroxyl beside two trapped electrons, which was searched after that check, is stabler than the cell's lowest H⁺ at the edge in one of them in DD-PBE0 and HISS, and in none in r²SCAN or HSE06. With no bar set, H⁻'s filled level there (at the 50 or so sites where it stood out from the valence band) was on average 27% shallower in HSE06 than a measured state that grows with H but may be OH's, and 3 to 6% deeper in HISS and DD-PBE0. Five of hydrogen's harmonic wavenumbers in crystalline ZnO and In₂O₃ were 5.3% from measured ones in r²SCAN (root mean square, with the stretches' anharmonicity taken out), which just misses our bar of 5%. HSE06's gap of amorphous InGaZnO₄ is 21% under measured ones, and DD-PBE0's and HISS's are 8 to 9% over."], "members": [{"member": "In:Ga:Zn = 1:0:0, cooled at 30 K/ps", "note": "7 cells have it, and the standard error is about 0.04.", "r²SCAN": -1.84, "HSE06": -1.69, "DD-PBE0": -1.42, "HISS": -1.39, "HSE06, relaxed": -1.65}, {"member": "In:Ga:Zn = 5:0:1, cooled at 30 K/ps", "note": "7 cells have it, and the standard error is about 0.02.", "r²SCAN": -1.74, "HSE06": -1.64, "DD-PBE0": -1.36, "HISS": -1.36, "HSE06, relaxed": -1.59}, {"member": "In:Ga:Zn = 2:0:1, cooled at 30 K/ps", "note": "7 cells have it, and the standard error is about 0.07.", "r²SCAN": -1.71, "HSE06": -1.59, "DD-PBE0": -1.3, "HISS": -1.32, "HSE06, relaxed": -1.53}, {"member": "In:Ga:Zn = 1:0:1, cooled at 10 K/ps", "note": "7 cells have it, and the standard error is about 0.06.", "r²SCAN": -1.51, "HSE06": -1.39, "DD-PBE0": -1.1, "HISS": -1.11, "HSE06, relaxed": -1.35}, {"member": "In:Ga:Zn = 1:0:2, cooled at 10 K/ps", "note": "7 cells have it, and the standard error is about 0.05.", "r²SCAN": -1.45, "HSE06": -1.3, "DD-PBE0": -1.0, "HISS": -1.01, "HSE06, relaxed": -1.26}, {"member": "In:Ga:Zn = 1:0:3, cooled at 30 K/ps", "note": "7 cells have it, and the standard error is about 0.09.", "r²SCAN": -1.51, "HSE06": -1.35, "DD-PBE0": -1.05, "HISS": -1.05, "HSE06, relaxed": -1.32}, {"member": "In:Ga:Zn = 1:0:5, cooled at 30 K/ps", "note": "6 cells have it, and the standard error is about 0.05.", "r²SCAN": -1.3, "HSE06": -1.13, "DD-PBE0": -0.82, "HISS": -0.87, "HSE06, relaxed": -1.11}], "agreement": {"margin": 0.13, "all methods": {"on_each_member's_sign": {"agree": 7, "disagree": 0}, "on_each_pair's_order": {"agree": 15, "disagree": 0, "too_close_to_tell": 6}}, "HSE06 against r²SCAN": {"on_each_member's_sign": {"agree": 7, "disagree": 0}, "on_each_pair's_order": {"agree": 15, "disagree": 0, "too_close_to_tell": 6}, "mean_difference": 0.139, "mean_absolute_difference_as_percent_of_the_mean_size": 8.8, "mean_absolute_difference_in_changes_between_members_as_percent_of_their_mean_size": 13.3}, "DD-PBE0 against r²SCAN": {"on_each_member's_sign": {"agree": 7, "disagree": 0}, "on_each_pair's_order": {"agree": 15, "disagree": 0, "too_close_to_tell": 6}, "mean_difference": 0.43, "mean_absolute_difference_as_percent_of_the_mean_size": 27.2, "mean_absolute_difference_in_changes_between_members_as_percent_of_their_mean_size": 18.3}, "HISS against r²SCAN": {"on_each_member's_sign": {"agree": 7, "disagree": 0}, "on_each_pair's_order": {"agree": 15, "disagree": 0, "too_close_to_tell": 6}, "mean_difference": 0.421, "mean_absolute_difference_as_percent_of_the_mean_size": 26.7, "mean_absolute_difference_in_changes_between_members_as_percent_of_their_mean_size": 16.7}, "HSE06, relaxed against r²SCAN": {"on_each_member's_sign": {"agree": 7, "disagree": 0}, "on_each_pair's_order": {"agree": 15, "disagree": 0, "too_close_to_tell": 6}, "mean_difference": 0.179, "mean_absolute_difference_as_percent_of_the_mean_size": 11.3, "mean_absolute_difference_in_changes_between_members_as_percent_of_their_mean_size": 7.9}}}, {"quantity": "the mean over cells of a cell's lowest formation energy at charge −1 as H⁻, with the Fermi level at the conduction edge, in eV", "methods_and_checks": ["Plane-wave PAW DFT, in periodic amorphous cells of about 72 metal atoms that a learned potential quenched and r²SCAN relaxed. r²SCAN found the structures, and the hybrids are single points there. DD-PBE0 has 1/ε∞ of exact exchange, and HISS is a double range-separated hybrid. \"HSE06, relaxed\" is no single point, but has each structure converged again in HSE06. The hybrids ran only at each cell's weightiest sites and saddles, of which there are mostly 10 to 25. The film wasn't annealed about the proton. At −1, H may be H⁻ on metal, or a hydroxyl beside two electrons that metals trap, which in In–Ga–Zn oxides is usually the lower. The methods share their cells, so they can agree on a difference that is only the cells' scatter, and the margin is only about one standard error of a difference. A formation energy has the Fermi level at the same method's conduction edge, with the atoms at rest, counts O from ½O₂ and H from ½H₂, and has Kumagai and Oba's correction for a charge's images, as the mean over the cell's converged structures at that charge. The level is the Fermi level at which the lowest forms that were found at the two charges tie, wherever they lie in the cell. It's counted from that edge, so one in the gap is negative. We found no measured thermodynamic level or formation energy of this defect in an amorphous film, so those and their trends with composition are unchecked. r²SCAN and HSE06 make H a shallow donor in crystalline ZnO, In₂O₃ and β-Ga₂O₃, as H or muonium is observed to be, while DD-PBE0 and HISS put its (+1/−1) level 0.3 eV under β-Ga₂O₃'s conduction edge. In dense amorphous InGaZnO₄ each method makes the lowest H⁺ stabler than the lowest H⁻ up to the conduction edge, in all eight cells, and in HSE06 no neutral atom was stable at any of 58 sites, as measured carriers and muons imply. A hydroxyl beside two trapped electrons, which was searched after that check, is stabler than the cell's lowest H⁺ at the edge in one of them in DD-PBE0 and HISS, and in none in r²SCAN or HSE06. With no bar set, H⁻'s filled level there (at the 50 or so sites where it stood out from the valence band) was on average 27% shallower in HSE06 than a measured state that grows with H but may be OH's, and 3 to 6% deeper in HISS and DD-PBE0. Five of hydrogen's harmonic wavenumbers in crystalline ZnO and In₂O₃ were 5.3% from measured ones in r²SCAN (root mean square, with the stretches' anharmonicity taken out), which just misses our bar of 5%. HSE06's gap of amorphous InGaZnO₄ is 21% under measured ones, and DD-PBE0's and HISS's are 8 to 9% over."], "members": [{"member": "In:Ga:Zn = 1:0:0, cooled at 30 K/ps", "note": "7 cells have it, and the standard error is about 0.09.", "r²SCAN": 1.2, "HSE06": 1.06, "DD-PBE0": 0.79, "HISS": 0.59, "HSE06, relaxed": 1.03}, {"member": "In:Ga:Zn = 5:0:1, cooled at 30 K/ps", "note": "7 cells have it, and the standard error is about 0.05.", "r²SCAN": 1.09, "HSE06": 0.98, "DD-PBE0": 0.7, "HISS": 0.53, "HSE06, relaxed": 0.92}, {"member": "In:Ga:Zn = 2:0:1, cooled at 30 K/ps", "note": "8 cells have it, and the standard error is about 0.07.", "r²SCAN": 0.98, "HSE06": 0.88, "DD-PBE0": 0.59, "HISS": 0.45, "HSE06, relaxed": 0.85}, {"member": "In:Ga:Zn = 1:0:1, cooled at 10 K/ps", "note": "7 cells have it, and the standard error is about 0.08.", "r²SCAN": 0.97, "HSE06": 0.86, "DD-PBE0": 0.56, "HISS": 0.46, "HSE06, relaxed": 0.81}, {"member": "In:Ga:Zn = 1:0:2, cooled at 10 K/ps", "note": "7 cells have it, and the standard error is about 0.05.", "r²SCAN": 1.03, "HSE06": 0.88, "DD-PBE0": 0.57, "HISS": 0.46, "HSE06, relaxed": 0.85}, {"member": "In:Ga:Zn = 1:0:3, cooled at 30 K/ps", "note": "7 cells have it, and the standard error is about 0.03.", "r²SCAN": 1.17, "HSE06": 1.03, "DD-PBE0": 0.71, "HISS": 0.63, "HSE06, relaxed": 1.0}, {"member": "In:Ga:Zn = 1:0:5, cooled at 30 K/ps", "note": "6 cells have it, and the standard error is about 0.13.", "r²SCAN": 0.88, "HSE06": 0.7, "DD-PBE0": 0.37, "HISS": 0.22, "HSE06, relaxed": 0.68}], "agreement": {"margin": 0.18, "all methods": {"on_each_member's_sign": {"agree": 7, "disagree": 0}, "on_each_pair's_order": {"agree": 3, "disagree": 0, "too_close_to_tell": 18}}, "HSE06 against r²SCAN": {"on_each_member's_sign": {"agree": 7, "disagree": 0}, "on_each_pair's_order": {"agree": 4, "disagree": 0, "too_close_to_tell": 17}, "mean_difference": -0.133, "mean_absolute_difference_as_percent_of_the_mean_size": 12.7, "mean_absolute_difference_in_changes_between_members_as_percent_of_their_mean_size": null}, "DD-PBE0 against r²SCAN": {"on_each_member's_sign": {"agree": 7, "disagree": 0}, "on_each_pair's_order": {"agree": 5, "disagree": 0, "too_close_to_tell": 16}, "mean_difference": -0.433, "mean_absolute_difference_as_percent_of_the_mean_size": 41.4, "mean_absolute_difference_in_changes_between_members_as_percent_of_their_mean_size": null}, "HISS against r²SCAN": {"on_each_member's_sign": {"agree": 7, "disagree": 0}, "on_each_pair's_order": {"agree": 3, "disagree": 0, "too_close_to_tell": 18}, "mean_difference": -0.569, "mean_absolute_difference_as_percent_of_the_mean_size": 54.4, "mean_absolute_difference_in_changes_between_members_as_percent_of_their_mean_size": null}, "HSE06, relaxed against r²SCAN": {"on_each_member's_sign": {"agree": 7, "disagree": 0}, "on_each_pair's_order": {"agree": 5, "disagree": 0, "too_close_to_tell": 16}, "mean_difference": -0.169, "mean_absolute_difference_as_percent_of_the_mean_size": 16.1, "mean_absolute_difference_in_changes_between_members_as_percent_of_their_mean_size": null}}}, {"quantity": "the mean over cells of the long-range barrier at charge +1, in eV", "methods_and_checks": ["Plane-wave PAW DFT, in periodic amorphous cells of about 72 metal atoms that a learned potential quenched and r²SCAN relaxed. r²SCAN found the structures, and the hybrids are single points there. DD-PBE0 has 1/ε∞ of exact exchange, and HISS is a double range-separated hybrid. \"HSE06, relaxed\" is no single point, but has each structure converged again in HSE06. The hybrids ran only at each cell's weightiest sites and saddles, of which there are mostly 10 to 25. The film wasn't annealed about the proton. At −1, H may be H⁻ on metal, or a hydroxyl beside two electrons that metals trap, which in In–Ga–Zn oxides is usually the lower. The methods share their cells, so they can agree on a difference that is only the cells' scatter, and the margin is only about one standard error of a difference. D is the diffusivity of one defect of charge +1 on a cell's network of hops, and the barrier is that of the lowest way across it. D at the edge is for the Fermi level at the conduction edge, if the proton freely becomes the cell's lowest hydride or, where that was searched, its lowest hydroxyl beside two trapped electrons, which are assumed not to move. It counts H's own three modes in each. A hydride can in fact hop, which may raise it by several decades where the (+1/−1) level is in the gap, while a lower form at −1 would lower it. For H⁺ in crystalline In₂O₃, HSE06's diffusivity at 450 °C was 6 times the measured one, within our bar of 30 times, but its activation energy was 44% (0.21 eV) too high, which misses our bar of 25%. In amorphous InGaZnO₄, HSE06's diffusivity (a geometric mean of eight cells) was off from four measured ones by a factor of 12 (from the logarithms' root mean square), within the bar of 30, being about 12 times too low at 100 °C and 19 times too high at 400. Its activation energy was 54% (0.44 eV) over the slope through those four, which misses the bar of 25%, and the other methods' were 46 to 68% over. The search was widened after the first comparison, in which HSE06 had a factor of 14 and 61%. The four are from one study, by way of a later paper's figure, of films rich in H whose ratio we took to be 1:1:1, and don't lie on one line: deuterium's slope up to 200 °C is 0.89 eV, and H's from 300 °C is 1.29. In crystalline ZnO, where we set no bar as measured slopes disagree, HSE06's diffusivity at 300 °C was about 85 times two measured ones, which traps may lower. Models of films' anneals and transistors' drift that were built on like calculations have missed their tests against measurements."], "members": [{"member": "In:Ga:Zn = 1:0:0, cooled at 30 K/ps", "note": "7 cells have it, and the standard error is about 0.04.", "r²SCAN": 1.34, "HSE06": 1.33, "DD-PBE0": 1.33, "HISS": 1.42, "HSE06, relaxed": 1.32}, {"member": "In:Ga:Zn = 5:0:1, cooled at 30 K/ps", "note": "7 cells have it, and the standard error is about 0.04. ", "r²SCAN": 1.24, "HSE06": 1.26, "DD-PBE0": 1.26, "HISS": 1.36, "HSE06, relaxed": 1.25}, {"member": "In:Ga:Zn = 2:0:1, cooled at 30 K/ps", "note": "7 cells have it, and the standard error is about 0.07.", "r²SCAN": 1.32, "HSE06": 1.33, "DD-PBE0": 1.33, "HISS": 1.42, "HSE06, relaxed": 1.32}, {"member": "In:Ga:Zn = 1:0:1, cooled at 10 K/ps", "note": "7 cells have it, and the standard error is about 0.05.", "r²SCAN": 1.22, "HSE06": 1.25, "DD-PBE0": 1.25, "HISS": 1.35, "HSE06, relaxed": 1.25}, {"member": "In:Ga:Zn = 1:0:2, cooled at 10 K/ps", "note": "7 cells have it, and the standard error is about 0.06.", "r²SCAN": 1.23, "HSE06": 1.27, "DD-PBE0": 1.27, "HISS": 1.34, "HSE06, relaxed": 1.26}, {"member": "In:Ga:Zn = 1:0:3, cooled at 30 K/ps", "note": "7 cells have it, and the standard error is about 0.07.", "r²SCAN": 1.34, "HSE06": 1.38, "DD-PBE0": 1.38, "HISS": 1.41, "HSE06, relaxed": 1.37}, {"member": "In:Ga:Zn = 1:0:5, cooled at 30 K/ps", "note": "6 cells have it, and the standard error is about 0.05.", "r²SCAN": 1.16, "HSE06": 1.2, "DD-PBE0": 1.2, "HISS": 1.28, "HSE06, relaxed": 1.2}], "agreement": {"margin": 0.1, "all methods": {"on_each_member's_sign": {"agree": 7, "disagree": 0}, "on_each_pair's_order": {"agree": 3, "disagree": 0, "too_close_to_tell": 18}}, "HSE06 against r²SCAN": {"on_each_member's_sign": {"agree": 7, "disagree": 0}, "on_each_pair's_order": {"agree": 5, "disagree": 0, "too_close_to_tell": 16}, "mean_difference": 0.0243, "mean_absolute_difference_as_percent_of_the_mean_size": 2.1, "mean_absolute_difference_in_changes_between_members_as_percent_of_their_mean_size": null}, "DD-PBE0 against r²SCAN": {"on_each_member's_sign": {"agree": 7, "disagree": 0}, "on_each_pair's_order": {"agree": 5, "disagree": 0, "too_close_to_tell": 16}, "mean_difference": 0.0243, "mean_absolute_difference_as_percent_of_the_mean_size": 2.1, "mean_absolute_difference_in_changes_between_members_as_percent_of_their_mean_size": null}, "HISS against r²SCAN": {"on_each_member's_sign": {"agree": 7, "disagree": 0}, "on_each_pair's_order": {"agree": 3, "disagree": 0, "too_close_to_tell": 18}, "mean_difference": 0.104, "mean_absolute_difference_as_percent_of_the_mean_size": 8.2, "mean_absolute_difference_in_changes_between_members_as_percent_of_their_mean_size": null}, "HSE06, relaxed against r²SCAN": {"on_each_member's_sign": {"agree": 7, "disagree": 0}, "on_each_pair's_order": {"agree": 5, "disagree": 0, "too_close_to_tell": 16}, "mean_difference": 0.0171, "mean_absolute_difference_as_percent_of_the_mean_size": 1.8, "mean_absolute_difference_in_changes_between_members_as_percent_of_their_mean_size": null}}}, {"quantity": "the mean over cells of the formation energy at charge +1 at the top of the lowest way of hops across a cell, with the Fermi level at the conduction edge, in eV", "methods_and_checks": ["Plane-wave PAW DFT, in periodic amorphous cells of about 72 metal atoms that a learned potential quenched and r²SCAN relaxed. r²SCAN found the structures, and the hybrids are single points there. DD-PBE0 has 1/ε∞ of exact exchange, and HISS is a double range-separated hybrid. \"HSE06, relaxed\" is no single point, but has each structure converged again in HSE06. The hybrids ran only at each cell's weightiest sites and saddles, of which there are mostly 10 to 25. The film wasn't annealed about the proton. At −1, H may be H⁻ on metal, or a hydroxyl beside two electrons that metals trap, which in In–Ga–Zn oxides is usually the lower. The methods share their cells, so they can agree on a difference that is only the cells' scatter, and the margin is only about one standard error of a difference. A formation energy has the Fermi level at the same method's conduction edge, with the atoms at rest, counts O from ½O₂ and H from ½H₂, and has Kumagai and Oba's correction for a charge's images, as the mean over the cell's converged structures at that charge. The level is the Fermi level at which the lowest forms that were found at the two charges tie, wherever they lie in the cell. It's counted from that edge, so one in the gap is negative. For H⁺ in crystalline In₂O₃, HSE06's diffusivity at 450 °C was 6 times the measured one, within our bar of 30 times, but its activation energy was 44% (0.21 eV) too high, which misses our bar of 25%. In amorphous InGaZnO₄, HSE06's diffusivity (a geometric mean of eight cells) was off from four measured ones by a factor of 12 (from the logarithms' root mean square), within the bar of 30, being about 12 times too low at 100 °C and 19 times too high at 400. Its activation energy was 54% (0.44 eV) over the slope through those four, which misses the bar of 25%, and the other methods' were 46 to 68% over. The search was widened after the first comparison, in which HSE06 had a factor of 14 and 61%. The four are from one study, by way of a later paper's figure, of films rich in H whose ratio we took to be 1:1:1, and don't lie on one line: deuterium's slope up to 200 °C is 0.89 eV, and H's from 300 °C is 1.29. In crystalline ZnO, where we set no bar as measured slopes disagree, HSE06's diffusivity at 300 °C was about 85 times two measured ones, which traps may lower. Models of films' anneals and transistors' drift that were built on like calculations have missed their tests against measurements."], "members": [{"member": "In:Ga:Zn = 1:0:0, cooled at 30 K/ps", "note": "7 cells have it, and the standard error is about 0.03.", "r²SCAN": -0.5, "HSE06": -0.36, "DD-PBE0": -0.09, "HISS": 0.03, "HSE06, relaxed": -0.33}, {"member": "In:Ga:Zn = 5:0:1, cooled at 30 K/ps", "note": "7 cells have it, and the standard error is about 0.03. ", "r²SCAN": -0.51, "HSE06": -0.38, "DD-PBE0": -0.1, "HISS": 0.0, "HSE06, relaxed": -0.35}, {"member": "In:Ga:Zn = 2:0:1, cooled at 30 K/ps", "note": "7 cells have it, and the standard error is about 0.04.", "r²SCAN": -0.39, "HSE06": -0.26, "DD-PBE0": 0.03, "HISS": 0.1, "HSE06, relaxed": -0.21}, {"member": "In:Ga:Zn = 1:0:1, cooled at 10 K/ps", "note": "7 cells have it, and the standard error is about 0.03.", "r²SCAN": -0.29, "HSE06": -0.14, "DD-PBE0": 0.15, "HISS": 0.24, "HSE06, relaxed": -0.11}, {"member": "In:Ga:Zn = 1:0:2, cooled at 10 K/ps", "note": "7 cells have it, and the standard error is about 0.05.", "r²SCAN": -0.22, "HSE06": -0.03, "DD-PBE0": 0.27, "HISS": 0.32, "HSE06, relaxed": 0.0}, {"member": "In:Ga:Zn = 1:0:3, cooled at 30 K/ps", "note": "7 cells have it, and the standard error is about 0.05.", "r²SCAN": -0.17, "HSE06": 0.02, "DD-PBE0": 0.33, "HISS": 0.36, "HSE06, relaxed": 0.05}, {"member": "In:Ga:Zn = 1:0:5, cooled at 30 K/ps", "note": "6 cells have it, and the standard error is about 0.04.", "r²SCAN": -0.13, "HSE06": 0.07, "DD-PBE0": 0.38, "HISS": 0.41, "HSE06, relaxed": 0.09}], "agreement": {"margin": 0.07, "all methods": {"on_each_member's_sign": {"agree": 0, "disagree": 5, "too_close_to_tell": 2}, "on_each_pair's_order": {"agree": 16, "disagree": 0, "too_close_to_tell": 5}}, "HSE06 against r²SCAN": {"on_each_member's_sign": {"agree": 4, "disagree": 0, "too_close_to_tell": 3}, "on_each_pair's_order": {"agree": 17, "disagree": 0, "too_close_to_tell": 4}, "mean_difference": 0.161, "mean_absolute_difference_as_percent_of_the_mean_size": 51.1, "mean_absolute_difference_in_changes_between_members_as_percent_of_their_mean_size": 19.3}, "DD-PBE0 against r²SCAN": {"on_each_member's_sign": {"agree": 2, "disagree": 4, "too_close_to_tell": 1}, "on_each_pair's_order": {"agree": 17, "disagree": 0, "too_close_to_tell": 4}, "mean_difference": 0.454, "mean_absolute_difference_as_percent_of_the_mean_size": 143.9, "mean_absolute_difference_in_changes_between_members_as_percent_of_their_mean_size": 27.9}, "HISS against r²SCAN": {"on_each_member's_sign": {"agree": 0, "disagree": 5, "too_close_to_tell": 2}, "on_each_pair's_order": {"agree": 16, "disagree": 0, "too_close_to_tell": 5}, "mean_difference": 0.524, "mean_absolute_difference_as_percent_of_the_mean_size": 166.1, "mean_absolute_difference_in_changes_between_members_as_percent_of_their_mean_size": 10.7}, "HSE06, relaxed against r²SCAN": {"on_each_member's_sign": {"agree": 4, "disagree": 1, "too_close_to_tell": 2}, "on_each_pair's_order": {"agree": 17, "disagree": 0, "too_close_to_tell": 4}, "mean_difference": 0.193, "mean_absolute_difference_as_percent_of_the_mean_size": 61.1, "mean_absolute_difference_in_changes_between_members_as_percent_of_their_mean_size": 16.2}}}, {"quantity": "the mean over cells of log10 of D, in cm²/s, at 300 °C", "methods_and_checks": ["Plane-wave PAW DFT, in periodic amorphous cells of about 72 metal atoms that a learned potential quenched and r²SCAN relaxed. r²SCAN found the structures, and the hybrids are single points there. DD-PBE0 has 1/ε∞ of exact exchange, and HISS is a double range-separated hybrid. \"HSE06, relaxed\" is no single point, but has each structure converged again in HSE06. The hybrids ran only at each cell's weightiest sites and saddles, of which there are mostly 10 to 25. The film wasn't annealed about the proton. At −1, H may be H⁻ on metal, or a hydroxyl beside two electrons that metals trap, which in In–Ga–Zn oxides is usually the lower. The methods share their cells, so they can agree on a difference that is only the cells' scatter, and the margin is only about one standard error of a difference. D is the diffusivity of one defect of charge +1 on a cell's network of hops, and the barrier is that of the lowest way across it. D at the edge is for the Fermi level at the conduction edge, if the proton freely becomes the cell's lowest hydride or, where that was searched, its lowest hydroxyl beside two trapped electrons, which are assumed not to move. It counts H's own three modes in each. A hydride can in fact hop, which may raise it by several decades where the (+1/−1) level is in the gap, while a lower form at −1 would lower it. For H⁺ in crystalline In₂O₃, HSE06's diffusivity at 450 °C was 6 times the measured one, within our bar of 30 times, but its activation energy was 44% (0.21 eV) too high, which misses our bar of 25%. In amorphous InGaZnO₄, HSE06's diffusivity (a geometric mean of eight cells) was off from four measured ones by a factor of 12 (from the logarithms' root mean square), within the bar of 30, being about 12 times too low at 100 °C and 19 times too high at 400. Its activation energy was 54% (0.44 eV) over the slope through those four, which misses the bar of 25%, and the other methods' were 46 to 68% over. The search was widened after the first comparison, in which HSE06 had a factor of 14 and 61%. The four are from one study, by way of a later paper's figure, of films rich in H whose ratio we took to be 1:1:1, and don't lie on one line: deuterium's slope up to 200 °C is 0.89 eV, and H's from 300 °C is 1.29. In crystalline ZnO, where we set no bar as measured slopes disagree, HSE06's diffusivity at 300 °C was about 85 times two measured ones, which traps may lower. Models of films' anneals and transistors' drift that were built on like calculations have missed their tests against measurements."], "members": [{"member": "In:Ga:Zn = 1:0:0, cooled at 30 K/ps", "note": "7 cells have it, and the standard error is about 0.2.", "r²SCAN": -12.6, "HSE06": -12.3, "DD-PBE0": -12.3, "HISS": -12.8, "HSE06, relaxed": -12.2}, {"member": "In:Ga:Zn = 5:0:1, cooled at 30 K/ps", "note": "7 cells have it, and the standard error is about 0.3. ", "r²SCAN": -11.7, "HSE06": -11.7, "DD-PBE0": -11.7, "HISS": -12.3, "HSE06, relaxed": -11.8}, {"member": "In:Ga:Zn = 2:0:1, cooled at 30 K/ps", "note": "7 cells have it, and the standard error is about 0.7.", "r²SCAN": -12.2, "HSE06": -12.3, "DD-PBE0": -12.3, "HISS": -13.0, "HSE06, relaxed": -12.3}, {"member": "In:Ga:Zn = 1:0:1, cooled at 10 K/ps", "note": "7 cells have it, and the standard error is about 0.5.", "r²SCAN": -11.9, "HSE06": -11.9, "DD-PBE0": -11.9, "HISS": -12.3, "HSE06, relaxed": -11.9}, {"member": "In:Ga:Zn = 1:0:2, cooled at 10 K/ps", "note": "7 cells have it, and the standard error is about 0.3.", "r²SCAN": -11.4, "HSE06": -11.5, "DD-PBE0": -11.5, "HISS": -11.9, "HSE06, relaxed": -11.5}, {"member": "In:Ga:Zn = 1:0:3, cooled at 30 K/ps", "note": "7 cells have it, and the standard error is about 0.6.", "r²SCAN": -12.5, "HSE06": -12.6, "DD-PBE0": -12.7, "HISS": -12.7, "HSE06, relaxed": -12.6}, {"member": "In:Ga:Zn = 1:0:5, cooled at 30 K/ps", "note": "6 cells have it, and the standard error is about 0.4.", "r²SCAN": -11.0, "HSE06": -11.3, "DD-PBE0": -11.4, "HISS": -11.8, "HSE06, relaxed": -11.3}], "agreement": {"margin": 1.02, "all methods": {"on_each_member's_sign": {"agree": 7, "disagree": 0}, "on_each_pair's_order": {"agree": 0, "disagree": 0, "too_close_to_tell": 21}}, "HSE06 against r²SCAN": {"on_each_member's_sign": {"agree": 7, "disagree": 0}, "on_each_pair's_order": {"agree": 2, "disagree": 0, "too_close_to_tell": 19}, "mean_difference": -0.0429, "mean_absolute_difference_as_percent_of_the_mean_size": 1.1, "mean_absolute_difference_in_changes_between_members_as_percent_of_their_mean_size": null}, "DD-PBE0 against r²SCAN": {"on_each_member's_sign": {"agree": 7, "disagree": 0}, "on_each_pair's_order": {"agree": 2, "disagree": 0, "too_close_to_tell": 19}, "mean_difference": -0.0714, "mean_absolute_difference_as_percent_of_the_mean_size": 1.3, "mean_absolute_difference_in_changes_between_members_as_percent_of_their_mean_size": null}, "HISS against r²SCAN": {"on_each_member's_sign": {"agree": 7, "disagree": 0}, "on_each_pair's_order": {"agree": 1, "disagree": 0, "too_close_to_tell": 20}, "mean_difference": -0.5, "mean_absolute_difference_as_percent_of_the_mean_size": 4.2, "mean_absolute_difference_in_changes_between_members_as_percent_of_their_mean_size": null}, "HSE06, relaxed against r²SCAN": {"on_each_member's_sign": {"agree": 7, "disagree": 0}, "on_each_pair's_order": {"agree": 2, "disagree": 0, "too_close_to_tell": 19}, "mean_difference": -0.0429, "mean_absolute_difference_as_percent_of_the_mean_size": 1.3, "mean_absolute_difference_in_changes_between_members_as_percent_of_their_mean_size": null}}}, {"quantity": "the mean over cells of log10 of D at the edge, in cm²/s, at 300 °C", "methods_and_checks": ["Plane-wave PAW DFT, in periodic amorphous cells of about 72 metal atoms that a learned potential quenched and r²SCAN relaxed. r²SCAN found the structures, and the hybrids are single points there. DD-PBE0 has 1/ε∞ of exact exchange, and HISS is a double range-separated hybrid. \"HSE06, relaxed\" is no single point, but has each structure converged again in HSE06. The hybrids ran only at each cell's weightiest sites and saddles, of which there are mostly 10 to 25. The film wasn't annealed about the proton. At −1, H may be H⁻ on metal, or a hydroxyl beside two electrons that metals trap, which in In–Ga–Zn oxides is usually the lower. The methods share their cells, so they can agree on a difference that is only the cells' scatter, and the margin is only about one standard error of a difference. D is the diffusivity of one defect of charge +1 on a cell's network of hops, and the barrier is that of the lowest way across it. D at the edge is for the Fermi level at the conduction edge, if the proton freely becomes the cell's lowest hydride or, where that was searched, its lowest hydroxyl beside two trapped electrons, which are assumed not to move. It counts H's own three modes in each. A hydride can in fact hop, which may raise it by several decades where the (+1/−1) level is in the gap, while a lower form at −1 would lower it. For H⁺ in crystalline In₂O₃, HSE06's diffusivity at 450 °C was 6 times the measured one, within our bar of 30 times, but its activation energy was 44% (0.21 eV) too high, which misses our bar of 25%. In amorphous InGaZnO₄, HSE06's diffusivity (a geometric mean of eight cells) was off from four measured ones by a factor of 12 (from the logarithms' root mean square), within the bar of 30, being about 12 times too low at 100 °C and 19 times too high at 400. Its activation energy was 54% (0.44 eV) over the slope through those four, which misses the bar of 25%, and the other methods' were 46 to 68% over. The search was widened after the first comparison, in which HSE06 had a factor of 14 and 61%. The four are from one study, by way of a later paper's figure, of films rich in H whose ratio we took to be 1:1:1, and don't lie on one line: deuterium's slope up to 200 °C is 0.89 eV, and H's from 300 °C is 1.29. In crystalline ZnO, where we set no bar as measured slopes disagree, HSE06's diffusivity at 300 °C was about 85 times two measured ones, which traps may lower. Models of films' anneals and transistors' drift that were built on like calculations have missed their tests against measurements."], "members": [{"member": "In:Ga:Zn = 1:0:0, cooled at 30 K/ps", "note": "7 cells have it, and the standard error is about 0.2.", "r²SCAN": -12.6, "HSE06": -12.3, "DD-PBE0": -12.3, "HISS": -12.8, "HSE06, relaxed": -12.2}, {"member": "In:Ga:Zn = 5:0:1, cooled at 30 K/ps", "note": "7 cells have it, and the standard error is about 0.3. ", "r²SCAN": -11.7, "HSE06": -11.7, "DD-PBE0": -11.7, "HISS": -12.3, "HSE06, relaxed": -11.8}, {"member": "In:Ga:Zn = 2:0:1, cooled at 30 K/ps", "note": "7 cells have it, and the standard error is about 0.7.", "r²SCAN": -12.2, "HSE06": -12.3, "DD-PBE0": -12.3, "HISS": -13.0, "HSE06, relaxed": -12.3}, {"member": "In:Ga:Zn = 1:0:1, cooled at 10 K/ps", "note": "7 cells have it, and the standard error is about 0.5.", "r²SCAN": -11.9, "HSE06": -11.9, "DD-PBE0": -11.9, "HISS": -12.3, "HSE06, relaxed": -11.9}, {"member": "In:Ga:Zn = 1:0:2, cooled at 10 K/ps", "note": "7 cells have it, and the standard error is about 0.3.", "r²SCAN": -11.4, "HSE06": -11.5, "DD-PBE0": -11.5, "HISS": -11.9, "HSE06, relaxed": -11.5}, {"member": "In:Ga:Zn = 1:0:3, cooled at 30 K/ps", "note": "7 cells have it, and the standard error is about 0.6.", "r²SCAN": -12.5, "HSE06": -12.6, "DD-PBE0": -12.7, "HISS": -12.7, "HSE06, relaxed": -12.6}, {"member": "In:Ga:Zn = 1:0:5, cooled at 30 K/ps", "note": "6 cells have it, and the standard error is about 0.4.", "r²SCAN": -11.0, "HSE06": -11.3, "DD-PBE0": -11.4, "HISS": -11.8, "HSE06, relaxed": -11.3}], "agreement": {"margin": 1.02, "all methods": {"on_each_member's_sign": {"agree": 7, "disagree": 0}, "on_each_pair's_order": {"agree": 0, "disagree": 0, "too_close_to_tell": 21}}, "HSE06 against r²SCAN": {"on_each_member's_sign": {"agree": 7, "disagree": 0}, "on_each_pair's_order": {"agree": 2, "disagree": 0, "too_close_to_tell": 19}, "mean_difference": -0.0429, "mean_absolute_difference_as_percent_of_the_mean_size": 1.1, "mean_absolute_difference_in_changes_between_members_as_percent_of_their_mean_size": null}, "DD-PBE0 against r²SCAN": {"on_each_member's_sign": {"agree": 7, "disagree": 0}, "on_each_pair's_order": {"agree": 2, "disagree": 0, "too_close_to_tell": 19}, "mean_difference": -0.0714, "mean_absolute_difference_as_percent_of_the_mean_size": 1.3, "mean_absolute_difference_in_changes_between_members_as_percent_of_their_mean_size": null}, "HISS against r²SCAN": {"on_each_member's_sign": {"agree": 7, "disagree": 0}, "on_each_pair's_order": {"agree": 1, "disagree": 0, "too_close_to_tell": 20}, "mean_difference": -0.5, "mean_absolute_difference_as_percent_of_the_mean_size": 4.2, "mean_absolute_difference_in_changes_between_members_as_percent_of_their_mean_size": null}, "HSE06, relaxed against r²SCAN": {"on_each_member's_sign": {"agree": 7, "disagree": 0}, "on_each_pair's_order": {"agree": 2, "disagree": 0, "too_close_to_tell": 19}, "mean_difference": -0.0429, "mean_absolute_difference_as_percent_of_the_mean_size": 1.3, "mean_absolute_difference_in_changes_between_members_as_percent_of_their_mean_size": null}}}]}